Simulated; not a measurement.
{"formula": "BaAgAuGeS4", "space_group": "C2", "property": "spin–orbit splittings at the band edges", "method": {"name": "r²SCAN with spin–orbit coupling", "program": "dft", "known_error": "In our tests on 11 semiconductors with no atom heavier than tellurium, r²SCAN's split-off energies were typically 5% under the measured ones (in Carrier and Wei, arXiv:cond-mat/0403409), while its gaps are usually too narrow, and its spin splittings have had only one test against measurement (Sakano et al., arXiv:1205.3005)."}, "notes": ["The bands, and so the gap, were made self-consistent with spin–orbit coupling, with no atom moved.", "Coordinates of k are in the reciprocal axes of the conventional cell.", "The remaining notes are on the crystal's structure and ground state.", "r²SCAN+rVV10 puts Cu's and Ag's filled d levels too high, so such a compound's gap is typically 0.6 to 1.1 eV too narrow, and can close."], "structure": {"cell": {"a": 9.522, "b": 8.074, "c": 6.59, "beta": 130.75}, "sites": [["Ag", "2a", 0, 0, 0], ["Ba", "2b", 0, 0.3073, 0.5], ["Au", "2a", 0, 0.6407, 0], ["Ge", "2b", 0, 0.8124, 0.5], ["S", "4c", 0.1765, 0.6514, 0.8682], ["S", "4c", 0.1816, 0.9718, 0.486]], "relaxed_in": "r²SCAN+rVV10", "starting_structure": "a calculated one from the Open Quantum Materials Database"}, "values": {"r²SCAN_gap_without_the_coupling_eV": 0.94, "r²SCAN_gap_with_the_coupling_eV": 0.92, "valence_top_at": "near k = (0, 0.98, 0)", "conduction_bottom_at": "near k = (0.02, 1, −0.01)", "valence_spin_splitting_meV": 6, "valence_spin_splitting_coefficient_α_eV_Å": 0.17, "conduction_spin_splitting_meV": 3, "conduction_spin_splitting_coefficient_α_eV_Å": 0.11}, "ground_state": {"method": "r²SCAN+rVV10", "program": "dft", "energy_above_hull_meV_per_atom": 10, "magnetic_order": "none"}, "notes_on_the_results": {"notes": ["Without the coupling, neither edge is a threefold level that lies clear of the other bands, so no split-off energy is given.", "Spins at the valence edge: the band's two branches lie 5.5 meV apart. The edge lies 0.016 Å⁻¹ from the zone-boundary point k = (0, 1, 0), where time reversal makes them meet, and under 1 meV higher than the band there. Near that point they part by 2αk, with a linear coefficient α of 0.17 eV Å along [0 1 0], 0.11 roughly along [2 0 3], and next to nothing at right angles to both. The spins turn the opposite way to k as k goes round the point, in Dresselhaus's pattern. Their component along any one axis makes up at most 70% of their squared length, with each direction of k weighted by its splitting squared. Rashba's pattern makes up 0% of the spins' squared length, with the same weights.", "Spins at the conduction edge: the band's two branches lie 2.8 meV apart. The edge lies 0.014 Å⁻¹ from the zone-boundary point k = (0, 1, 0), where time reversal makes them meet, and under 1 meV lower than the band there. Near that point they part by 2αk, with a linear coefficient α of 0.11 eV Å along [2 0 1], 0.08 along [0 1 0], and next to nothing at right angles to both. The spins mix Rashba's pattern with a radial one. Their component along any one axis makes up at most 64% of their squared length, with each direction of k weighted by its splitting squared. Rashba's pattern makes up 33% of the spins' squared length, with the same weights."]}, "run_times": {"this_property": ["r²SCAN single point, 2 runs (8 atoms): 12 s (60 k-points) and 25 s (6×6×6 k-mesh) on 4 vCPUs (AMD EPYC).", "r²SCAN single point with band energies (8 atoms, 5×5×5 k-mesh, bands at 213 k-points): 21 s on 16 vCPUs (AMD EPYC).", "r²SCAN single point with band energies, 2 runs (8 atoms, 5×5×5 k-mesh): 16 s (bands at 25 k-points) and 19 s (bands at 15 k-points) on 4 vCPUs (AMD EPYC).", "r²SCAN+SOC single point with band energies (8 atoms, 100 k-points, with a search for the band edges over many further k-points): 36 s on 16 vCPUs (AMD EPYC).", "Together these used 20 vCPU-minutes."]}}